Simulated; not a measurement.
{"formula": "Ni3AuN", "space_group": "Pm-3m", "property": "Mössbauer parameters", "of": {"nucleus": "197Au"}, "method": {"name": "r²SCAN", "program": "dft", "known_error": "In our tests on ten salts, and no alloy, its splittings missed the measured ones by 0.4 mm/s on average, and by as much where they were small."}, "notes": ["The parameters are for atoms at rest. They are calculated with harder PAW data than usual. Velocities are for the γ ray of 77.3 keV.", "The hyperfine field rests on the calculated magnetic order, leaves out its orbital and dipolar parts, which can be as large, and isn't given as a value. It has hardly been tested at this nucleus, and may be several times off.", "The values leave out spin–orbit coupling."], "caution": "The crystal's structure or ground state is in some doubt; see the notes after the results.", "values": {"sites": {"Au": {"isomer_shift_mm_per_s": null, "quadrupole_splitting_mm_per_s": 0, "contact_hyperfine_field_T": null}}}, "structure": {"cell": {"a": 3.801}, "sites": [["Ni", "3c", 0, 0.5, 0.5], ["Au", "1a", 0, 0, 0], ["N", "1b", 0.5, 0.5, 0.5]], "relaxed_in": "r²SCAN", "starting_structure": "a calculated one, made by putting other elements into a structure from the Materials Project or the Crystallography Open Database and relaxing it with the learned potential PET-OMat"}, "ground_state": {"method": "r²SCAN", "program": "dft", "energy_above_hull_meV_per_atom": 0, "magnetic_order": "ferromagnetic"}, "notes_on_the_results": {"notes": ["At Au the isomer shift comes out as +1.64 mm/s.", "At Au the calculation gives a contact hyperfine field of −23.8 T, counted as positive along the crystal's net spin moment.", "By Löwdin's projections, Au's d orbitals hold 9.77 electrons. These counts move charge from anions to cations, so they compare only between sites with like neighbours, and to about 0.03 electron.", "The isomer shift is against a source in Pt, from the density at the nucleus by a straight line that is fitted to the measured shifts of 12 sites. It misses those by nearly a fifth of their range, so the shift isn't given as a value.", "The remaining notes are on the crystal's structure and ground state.", "DFT often gives a metal weak moments that the real one lacks, so this one's may not be real."]}, "run_times": {"this_property": ["r²SCAN single point with electric field gradients, 2 runs (5 atoms, spin-polarised, 800 eV cutoff): 58 s (3,456 k-points) and 93 s (6,750 k-points) on 4 vCPUs (AMD EPYC).", "r²SCAN single point (5 atoms, 1,458 k-points, spin-polarised): 26 s on 4 vCPUs (AMD EPYC).", "Together these used 12 vCPU-minutes."]}}